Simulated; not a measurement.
{"formula": "BaPdTe", "space_group": "I4_1md", "property": "point defect", "of": {"defect": "I on Te's site"}, "method": {"name": "DD-RSH-CAM supercell at one k-point, with the atoms held where r²SCAN+rVV10 left them after a search in PBEsol, and corrected for its size", "program": "VASP 6.6.1, with our DFT code for the band gap and the permittivities, and pydefect 0.10.1 for the correction", "known_error": "Seventeen donors' levels were 0.19 eV from measured ones on average, but the six deeper than 0.1 eV were 0.4 off and the worst 1.7."}, "notes": ["Charges from +1 to −1 were calculated, in a supercell of 54 atoms whose images lie 12.8 Å apart. There, at one mean-value k-point, away from Γ, VASP relaxed ten defect structures with PBEsol, and then, with r²SCAN+rVV10, the best at each charge that the defect held. A relaxation stops, often at its first step in the second functional, once it is predicted to gain under 4 meV more in the first or 8 meV in the second, and that gain is counted. One that runs out of steps may have up to 50 meV left. The size correction (after Kumagai and Oba) uses a static permittivity of 16.5 to 17.1 by axis.", "Only the nearest neighbours are listed, so longer bonds may be left out.", "A shallow level's depth isn't the hybrid's own, since the model takes its mass and permittivity from the study in r²SCAN.", "The remaining notes are on the crystal's structure and ground state.", "Without spin–orbit coupling, a narrow gap in r²SCAN+rVV10 of a compound of Sb, Te, Hg or Tl can be too wide as well as too narrow."], "caution": "Some of these results are doubtful; see the notes after them.", "values": {"host_band_gap_eV": 1.14, "stable_charges": [1, 0], "transition_levels": [{"charges": "+1/0", "above_valence_band_eV": 1.14, "below_conduction_band_eV": 0.0, "kind": "shallow donor"}]}, "structure": {"cell": {"a": 4.625, "c": 16.292}, "sites": [["Ba", "4a", 0, 0, 0], ["Pd", "4a", 0, 0, 0.4178], ["Te", "4a", 0, 0, 0.584]], "relaxed_in": "r²SCAN+rVV10", "starting_structure": "a calculated one from the Alexandria database"}, "ground_state": {"method": "r²SCAN+rVV10", "program": "our DFT code", "energy_above_hull_meV_per_atom": 60, "magnetic_order": "none"}, "notes_on_the_results": {"notes": ["VASP then ran DD-RSH-CAM on two of the defect's structures and on the perfect cell, with the atoms held. Those are the states that were stable in r²SCAN or might become so, and the hybrid hasn't tested any other charge. The valence-band top is the perfect cell's highest level, moved by r²SCAN's step from its k-point to the true top, and the gap of 1.1 eV is DD-RSH-CAM's by our DFT code. These values leave out spin–orbit coupling, which hardly changes the ground state's gap. DD-RSH-CAM's share of exact exchange falls from 100% at short range to 9% at long range, which is the inverse of the crystal's electronic permittivity, and is half way between at 0.4 Å. Where a band edge is made of d levels whose shell isn't full, DD-RSH-CAM's gap can be far too wide: by 1 to 3 eV in the monoxides from MnO to NiO (Liu et al., 2020, J. Phys.: Condens. Matter 32, 015502). In our tests it is 0.7 eV too wide in TiO₂, whose shell is empty, and in LiCoO₂, whose cobalt has no moment, it is 6.5 eV where HSE06 gives 4.2.", "As the Fermi level rises through the gap, the defect's charge goes from +1 to 0. (+1/0) is shallow: no deeper state of its electron was found, and a hydrogen-like model with a calculated band mass of 0.18 free-electron masses binds it by under 0.01 eV. No negative state was found to be stable in the gap.", "Counting from the valence-band top, the study from r²SCAN+rVV10's energies, in HSE06's gap of 1.1 eV, has (+1/0) shallow, under 0.01 eV from the conduction-band bottom by a hydrogen-like model.", "At a charge of +1, it has 3 Pd at 2.75 Å, where Te had 3 Pd at 2.69 Å.", "In DD-RSH-CAM some of the charge is in a band at a charge of 0, so that state is left out.", "This method can miss carriers that trap themselves on low-spin Co in its oxides, so it may miss one on Pd here, and a shallow level may in truth be deep. At a charge of −1 the extra electrons spread widely from each of the search's usual starting structures that settled in PBEsol, whose conduction band lies too low. So four distorted starting structures were relaxed again at a k-point where that band lies 0.17 eV higher. None gave a settled structure with those electrons localised in the gap. A DX centre isn't ruled out.", "These further numbers aren't settled. A state at a charge of 0 isn't counted, since some of the charge is in a band. If it is counted, then by DD-RSH-CAM's own states, at +1 and 0, (+1/0) lies 0.15 eV below the conduction-band bottom. The energy of so spread an electron depends on the cell. At its one k-point, the perfect crystal's lowest empty level lies 0.17 eV above the conduction-band bottom, and the electron gains up to 0.15 eV by exchange with itself.", "The remaining notes are on the crystal's structure and ground state.", "Another structure of this formula, one from Alexandria in space group P6_3/mmc, lies 11 meV per atom below the crystal."]}, "run_times": {"this_property": ["Our DFT code, r²SCAN DFPT permittivity and Born charges with their ground state (6 atoms, 243 k-points, further k-points of its own for the field's response): 34 s on 16 vCPUs (AMD EPYC).", "Our DFT code, RPA@r²SCAN dielectric matrix at one q-point with its ground state (6 atoms, 9 k-points, 727 empty bands, 150 eV screening cutoff): 27 s on 16 vCPUs (Intel Xeon).", "Our DFT code, DD-RSH-CAM single point (6 atoms, 147 k-points): 53 s on 16 vCPUs (AMD EPYC).", "Our DFT code, DD-RSH-CAM's screened stand-in single point with band energies (6 atoms, 147 k-points, bands at 6 k-points): 3.8 min on 16 vCPUs (Intel Xeon).", "Our DFT code, r²SCAN single point, 2 runs (6 atoms): 8 s (75 k-points) and 12 s (243 k-points) on 4 vCPUs (AMD EPYC).", "Our DFT code, r²SCAN single point with band energies, 3 runs (6 atoms, 147 k-points): from 10 s (bands at 9 k-points) to 23 s (bands at 87 k-points) on 4 vCPUs, summing to 43 s.", "Our DFT code, HSE06 single point with band energies (6 atoms, 147 k-points, bands at 5 k-points): 2.5 min on 16 vCPUs (AMD EPYC).", "Our DFT code, HSE06 single point (6 atoms, 147 k-points): 64 s on 16 vCPUs (Intel Xeon).", "Our DFT code, r²SCAN DFPT Γ-point phonons, permittivity and Born charges with their ground state (6 atoms, 243 k-points, further k-points of its own for the field's response): 82 s on 16 vCPUs (AMD EPYC).", "pydefect, finite-size charge corrections, 10 runs: 2 to 3 s each on 4 vCPUs, summing to 21 s.", "Its runs, timed or not, include those on the perfect crystal, and the semilocal search for the defect's structures."]}}